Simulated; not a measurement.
{"formula": "Fe2PdP", "space_group": "Cmcm", "property": "electric field gradients and quadrupole couplings", "method": {"name": "r²SCAN", "program": "dft", "known_error": "In our tests on 74 crystals, none a known magnet or with a U, 83 quadrupole couplings lay typically 10% from the measured ones, but small ones can be far off, and in four salts with nearly degenerate d orbitals Fe's Mössbauer splittings were mostly 1.6 to 3 times too large."}, "notes": ["The gradients are for atoms at rest. Vzz is the tensor's principal value of largest size.", "The gradients are those of the magnetic state, whose order, uneven filling of the orbitals or slight distortion can give a site a gradient or an asymmetry that the structure's symmetry forbids. Where it makes a site's atoms differ, the largest is given.", "The remaining notes are on the crystal's structure and ground state.", "r²SCAN puts the magnetic metals Cr, Fe and Co too low in energy beside many of their compounds, so one that has been made can seem unstable, most of all where that element is among its competing phases.", "r²SCAN can give a metal moments that are too large, or that the real one lacks, and can choose the wrong order."], "caution": "Some of these results are doubtful; see the notes after them.", "values": {"sites": {"Fe": {"Vzz_1e21_V_per_m2": 2.4, "asymmetry": 0.26, "Vzz_axis": "at 46° to its shortest bond (to P)"}, "Pd": {"Vzz_1e21_V_per_m2": null}, "P": {"Vzz_1e21_V_per_m2": 4.09, "asymmetry": 0.52}}}, "structure": {"cell": {"a": 3.639, "b": 8.548, "c": 6.534}, "sites": [["Fe", "8f", 0, 0.1393, 0.06], ["Pd", "4c", 0, 0.4409, 0.25], ["P", "4c", 0, 0.7274, 0.25]], "relaxed_in": "r²SCAN", "starting_structure": "a guess, made by putting other elements into another crystal's structure, and relaxing or resizing it with learned potentials"}, "ground_state": {"method": "r²SCAN", "program": "dft", "energy_above_hull_meV_per_atom": 91, "magnetic_order": "antiferromagnetic"}, "notes_on_the_results": {"notes": ["In 10²¹ V/m², Vzz comes out as −0.79 (asymmetry 0.94) at Pd. That isn't given as a value, since it's what is left of large parts that cancel, on which our codes have disagreed.", "By Löwdin's projections, Fe's d orbitals hold 6.79 electrons, and dxy + dx²−y² − (dxz + dyz)/2 − dz² is +0.06, with z along the axis of Vzz. These counts move charge from anions to cations, so they compare only between sites with like neighbours, and to about 0.03 electron. A positive imbalance makes Vzz more positive, but uneven p orbitals, which aren't counted, often outweigh it.", "At P, a coarser mesh of k-points may change the gradient by up to a quarter, or by 0.04 × 10²¹ V/m² where it is small.", "Where the asymmetry is near 1, Vzz's sign and axis say little.", "The remaining notes are on the crystal's structure and ground state.", "In its magnetic order, a distortion strains the crystal by up to 0.8% and shifts atoms by up to 0.05 Å, which is averaged out in the structure that is given."]}, "run_times": {"this_property": ["r²SCAN single point with electric field gradients, 2 runs (16 atoms, spin-polarised): 26 s (440 k-points) and 87 s (980 k-points) on 16 vCPUs (AMD EPYC).", "r²SCAN single point (16 atoms, 480 k-points, spin-polarised): 80 s on 16 vCPUs (Intel Xeon).", "Together these used 51 vCPU-minutes."]}}